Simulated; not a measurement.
{"formula": "Y2NiPt3Al4", "space_group": "P-4m2", "property": "magnetic moments under pressure", "method": {"name": "r²SCAN, from cells of slightly less and more volume with the shape and atoms relaxed, at 0 K", "program": "dft", "known_error": "In our tests of r²SCAN on three strongly magnetic metals, the net moment's fall with pressure was within 12% of the measured one in two of them, but three times too small in YFe₂, and in 29 crystals whose d ln m/d ln V was 1 or more, another meta-GGA found no magnetic order in half, and typically differed by a factor of two in the rest."}, "notes": ["The values leave out spin–orbit coupling."], "caution": "Some of these results are doubtful; see the notes after them.", "values": {"log_moment_slope_with_log_volume": 3.63, "hydrostatic_bulk_modulus_GPa": 131}, "structure": {"cell": {"a": 4.123, "c": 10.492}, "sites": [["Y", "2g", 0, 0.5, 0.2454], ["Ni", "1a", 0, 0, 0], ["Pt", "1b", 0.5, 0.5, 0], ["Pt", "2g", 0, 0.5, 0.6395], ["Al", "1c", 0.5, 0.5, 0.5], ["Al", "1d", 0, 0, 0.5], ["Al", "2g", 0, 0.5, 0.8754]], "relaxed_in": "r²SCAN", "starting_structure": "a calculated one from the Alexandria database"}, "ground_state": {"method": "r²SCAN", "program": "dft", "energy_above_hull_meV_per_atom": 47, "magnetic_order": "antiferromagnetic", "kind_of_order_is_decided_in_this_method": false}, "notes_on_the_results": {"notes": ["With 2% less and more volume (steps of 0.02 in ln V), and the shape and atoms relaxed, in the same magnetic order, the pressure changes by +2.74 and −2.51 GPa, which is a bulk modulus of 131 GPa. Each 1% of volume changes a by 0.40% and c by 0.19%.", "The integral of the spin density's size, which is 0.06 μB per atom, changes by −7.28% when squeezed and by +7.24% when stretched, so d ln m/d ln V is 3.63.", "In this method a strain lowers the structure's energy, so it is mechanically unstable, and these results are for it with its symmetry kept.", "The remaining notes are on the crystal's structure and ground state.", "The magnetic order is undecided, since the lowest states are too close to rank with confidence. DFT often gives a metal weak moments that the real one lacks, so this one's may not be real."]}, "run_times": {"this_property": ["r²SCAN relaxation in a fixed cell, 5 runs (20 atoms, 288 k-points, spin-polarised): from 47 s (2 steps) to 2.1 min (4 steps) on 16 vCPUs (Intel Xeon), summing to 6.3 min."]}}